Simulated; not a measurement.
{"formula": "Ag2Al3", "space_group": "P-1", "property": "electric field gradients and quadrupole couplings", "method": {"name": "r²SCAN", "program": "dft", "known_error": "In our tests on 74 crystals, 83 quadrupole couplings of various elements lay typically 10% from the measured ones, and within 25% four times in five, though small ones can be far off."}, "notes": ["The gradients are for atoms at rest. Vzz is the tensor's principal value of largest size. A coupling is the size of eQVzz/h, for the isotope's tabulated quadrupole moment Q (Stone, IAEA, INDC(NDS)-0833, 2021). A site's number counts its element's sites in the structure's order."], "caution": "Some of these results are doubtful; see the notes after them.", "values": {"sites": {"Ag1": {"Vzz_1e21_V_per_m2": 1.23, "asymmetry": 0.62}, "Ag2": {"Vzz_1e21_V_per_m2": -1.09, "asymmetry": 0.64}, "Al1": {"Vzz_1e21_V_per_m2": 0.55, "asymmetry": 0.84, "Vzz_axis": "at 88° to its shortest bond (to Ag)", "isotope": "27Al", "quadrupole_coupling_size_MHz": 1.97, "highest_NQR_line_MHz": 0.534}, "Al2": {"Vzz_1e21_V_per_m2": -0.61, "asymmetry": 0.59, "Vzz_axis": "at 35° to its shortest bond (to Al)", "isotope": "27Al", "quadrupole_coupling_size_MHz": 2.15, "highest_NQR_line_MHz": 0.608}, "Al3": {"Vzz_1e21_V_per_m2": -0.31, "asymmetry": 0.69, "Vzz_axis": "at 29° to its shortest bond (to Al)", "isotope": "27Al", "quadrupole_coupling_size_MHz": 1.1, "highest_NQR_line_MHz": 0.306}}}, "structure": {"cell": {"a": 4.955, "b": 4.975, "c": 7.485, "alpha": 71.72, "beta": 69.94, "gamma": 80.19}, "sites": [["Ag", "2i", 0.1549, 0.2538, 0.4469], ["Ag", "2i", 0.2468, 0.7504, 0.7597], ["Al", "2i", 0.0433, 0.7494, 0.1535], ["Al", "2i", 0.3562, 0.2453, 0.0487], ["Al", "2i", 0.4423, 0.7475, 0.3526]], "relaxed_in": "r²SCAN", "starting_structure": "a calculated one from the Alexandria database"}, "ground_state": {"method": "r²SCAN", "program": "dft", "energy_above_hull_meV_per_atom": 54, "magnetic_order": "none"}, "notes_on_the_results": {"notes": ["At Al1, a coarser mesh of k-points changes the gradient by 6%.", "At Al2, a coarser mesh of k-points changes the gradient by 5%.", "At Al3, a coarser mesh of k-points changes the gradient by 7%.", "By Löwdin's projections, Al1's p orbital along the axis of Vzz holds 0.77 electrons, and the two across it 0.78 each on average; Al2's p orbital along the axis of Vzz holds 0.77 electrons, and the two across it 0.74 each on average; Al3's p orbital along the axis of Vzz holds 0.79 electrons, and the two across it 0.82 each on average. These counts move charge from anions to cations, so they compare only between sites with like neighbours, and to about 0.03 electron. In our tests an imbalance of under 0.2 electron followed the gradient poorly.", "At Ag1 and Ag2, a coarser mesh of k-points may change the gradient by up to a quarter, or by 0.04 × 10²¹ V/m² where it is small.", "Where the asymmetry is near 1, Vzz's sign and axis say little.", "The remaining notes are on the crystal's structure and ground state.", "Another structure of this formula, one from Alexandria in space group Immm, lies 31 meV per atom below the crystal."]}, "run_times": {"this_property": ["r²SCAN single point with electric field gradients, 2 runs (10 atoms): 27 s (1,280 k-points) and 37 s (2,646 k-points) on 16 vCPUs.", "r²SCAN single point (10 atoms, 540 k-points): 27 s on 16 vCPUs (Intel Xeon).", "Together these used 24 vCPU-minutes."]}}